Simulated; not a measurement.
{"formula": "KHg2SeBr8", "space_group": "P-1", "property": "relaxed structure and formation energy", "method": {"name": "r²SCAN+rVV10", "program": "dft", "known_error": "On crystals of molecules or chains in our tests, it missed measured formation enthalpies by 0.07 eV per atom and volumes by 3% on average. Its competing phases and elements may have used any of our builds. Put on one zero, their energies agreed within 0.13 meV per atom in nine of ten, but about one magnetic run in fifty ended in another state."}, "notes": ["The values with spin–orbit coupling rest on a further run, with no atom moved and the spins started along c. All the others leave it out.", "The hull is built from a list of measured and predicted phases of these elements, in the same method. Most of those were relaxed by a learned potential and then loosely by DFT, which in a few left the potential's cell as it was.", "A label such as Br1 counts that element's sites, in the structure's order.", "Our list of phases has no other structure of this formula, so none was compared.", "Its gap is called direct or indirect in the zone of the magnetic cell, which is twice as large as the crystal's primitive cell and folds its bands.", "Where the moments lie on non-metals, the gap in r²SCAN+rVV10 can be far narrower than a hybrid functional's.", "r²SCAN+rVV10 can choose the wrong magnetic order, or give one to a crystal that really has none."], "caution": "Some of these results are doubtful; see the notes after them.", "values": {"formation_energy_eV_per_atom": -0.583, "energy_above_hull_meV_per_atom": 85, "cohesive_energy_eV_per_atom": 2.0, "band_gap_eV": 0.58, "gap_is_direct": false, "least_direct_gap_eV": 0.74, "density_g_per_cm3": 4.83, "volume_Å3_per_atom": 33.17, "magnetic_order": "antiferromagnetic", "kind_of_order_is_decided_in_this_method": true, "net_moment_μB_per_formula_unit": 0.0, "formation_energy_with_spin_orbit_eV_per_atom": -0.581, "band_gap_with_spin_orbit_eV": 0.56, "dimensions_of_bonding": 1, "is_polar": false, "nearest_neighbours_Å": {"Hg–Br": 2.46, "Se–Br": 2.54, "K–Br": 3.13}, "neighbours": {"K": "6 Br (2 at 3.13, 2 at 3.24 and 2 at 3.38 Å)", "Hg": "6 Br (2 at 2.46 and 4 at 3.16 to 3.39 Å, the nearest two 173° apart)", "Se": "4 Br (2 at 2.54 and 2 at 2.58 Å) [SeBr₄ square, angles 87 to 93°]", "Br1 and Br2": "1 Se at 2.54 to 2.58 Å, 1 K at 3.13 to 3.24 Å and 1 Hg at 3.16 to 3.39 Å", "Br3": "2 Hg at 2.46 and 3.24 Å (93° apart)", "Br4": "2 Hg at 2.46 and 3.33 Å and 1 K at 3.38 Å"}, "lowest_mixture_of_other_formulas": [{"formula": "HgBr2", "space_group": "Cmc2_1", "share_of_atoms": 0.5, "formation_energy_eV_per_atom": -0.542, "structure_is_from": "the Materials Project"}, {"formula": "K2SeBr6", "space_group": "P2_1/c", "share_of_atoms": 0.375, "formation_energy_eV_per_atom": -1.016, "structure_is_by_analogy": true}, {"formula": "SeBr4", "space_group": "C2/c", "share_of_atoms": 0.104, "formation_energy_eV_per_atom": -0.154, "structure_is_by_analogy": true}, {"formula": "Se", "share_of_atoms": 0.021}], "energy_above_that_mixture_meV_per_atom": 85}, "structure": {"cell": {"a": 6.741, "b": 7.38, "c": 8.603, "alpha": 83.03, "beta": 69.58, "gamma": 88}, "sites": [["K", "1a", 0, 0, 0], ["Hg", "2i", 0.5163, 0.4869, 0.7385], ["Se", "1b", 0, 0, 0.5], ["Br", "2i", 0.2285, 0.8489, 0.6585], ["Br", "2i", 0.2844, 0.9042, 0.2345], ["Br", "2i", 0.2302, 0.3768, 0.5293], ["Br", "2i", 0.2451, 0.3877, 1.0114]], "relaxed_in": "r²SCAN+rVV10", "before_relaxation": {"source": "a calculated one from the Alexandria database", "space_group": "P-1", "cell": {"a": 6.995, "b": 8.041, "c": 9.014, "alpha": 79.91, "beta": 76.84, "gamma": 86.38}, "sites": [["K", "1a", 0, 0, 0], ["Hg", "2i", 0.4942, 0.4753, 0.7284], ["Se", "1b", 0, 0, 0.5], ["Br", "2i", 0.2004, 0.8439, 0.6883], ["Br", "2i", 0.2467, 0.8918, 0.2771], ["Br", "2i", 0.2618, 0.3782, 0.4934], ["Br", "2i", 0.2765, 0.3544, 0.9761]]}}, "notes_on_the_results": {"notes": ["DFT reaches this structure both by itself and after a learned potential has taken the relaxation's first steps. No distortion of lower symmetry was looked for, except any that an order of spins or orbitals brings, so the crystal may be unstable against one.", "The crystal's relaxation moved far from the starting structure.", "Through its 6 Br, Hg shares edges with 2 Hg, and corners with 2 Se. Through its 4 Br, Se shares corners with 4 Hg. That count leaves out K.", "The strongest bonds, judged by their lengths, form chains, and the shortest contact between those is Hg–Br at 3.16 Å.", "The formation energy is relative to bcc K, solid Hg, trigonal Se and solid Br₂."]}, "run_times": {"relaxation_and_ground_state": ["The learned potential PET-MAD, first guess at the structure, which DFT may not use (12 atoms): 8 s on 4 vCPUs (Intel Xeon).", "r²SCAN+rVV10 single point, 21 runs: from 8 s (12 atoms, 48 k-points, spin-polarised, light settings) to 41 s (12 atoms, 128 k-points, spin-polarised) on 16 vCPUs (Intel Xeon), summing to 7.5 min.", "r²SCAN+rVV10 relaxation, 7 runs (spin-polarised): from 12 s (12 atoms, 24 k-points, 2 steps) to 1.8 min (24 atoms, 60 k-points, 5 steps) on 16 vCPUs (Intel Xeon), summing to 4.7 min.", "r²SCAN+rVV10 single point with band energies, 4 runs (24 atoms, spin-polarised): from 31 s (60 k-points, bands at 30 k-points) to 2.0 min (60 k-points, bands at 126 k-points) on 16 vCPUs, summing to 5.0 min.", "r²SCAN+rVV10+SOC single point with band energies (24 atoms, 18 k-points, bands at 14 k-points): 1.7 min on 16 vCPUs (Intel Xeon).", "Together these used 5.1 vCPU-hours."]}}